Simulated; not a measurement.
{"formula": "Ag2ScInO4", "space_group": "P-3m1", "property": "point defect", "of": {"defect": "Ho on Ag's site"}, "method": {"name": "r²SCAN supercell at one k-point, searched from several starting structures in PBEsol, relaxed in VASP, given its energies by single points in our DFT code, corrected for its size, and set against HSE06's band edges, with the 4f electrons of Ho held in the core, as many as Ho³⁺ has", "program": "VASP 6.6.1 for the supercells' structures, with our DFT code for their energies, our DFT code for the band edges and the permittivity, and pydefect 0.10.1 for the correction", "known_error": "This sort of defect wasn't checked systematically, but donors' levels deeper than 0.1 eV were 0.4 eV from measured ones on average, and anion vacancies' 0.6 eV; any level at which the 4f shell of Ho gains or loses an electron is missing, and so is any charge that needs one; formation energies were 0.5 eV off for Schottky and Frenkel pairs, nearly all in halides, and a like calculation of neutral oxygen vacancies was 0.8 eV off. All those tests but the oxygen vacancies' had VASP's energies for the supercells, and not our DFT code's. The cells weren't relaxed again in our DFT code, which would usually change the energies only slightly."}, "notes": ["Charges from +2 to 0 were calculated, in a supercell of 72 atoms whose images lie 9.7 Å apart. There, at one mean-value k-point, away from Γ, VASP relaxed eleven defect structures with PBEsol, and then, with r²SCAN, the best at each charge that the defect held. A relaxation stops, often at its first step in the second functional, once it is predicted to gain under 4 meV more in the first or 8 meV in the second, and that gain is counted. One that runs out of steps may have up to 50 meV left. The size correction (after Kumagai and Oba) uses a static permittivity of 7.9 to 11.8 by axis.", "Only the nearest neighbours are listed, so longer bonds may be left out.", "The remaining notes are on the crystal's structure and ground state.", "r²SCAN puts Cu's and Ag's filled d levels too high, so such a compound's gap is typically 0.8 to 1.5 eV too narrow, and can close."], "caution": "Some of these results are doubtful; see the notes after them.", "structure": {"cell": {"a": 3.243, "c": 12.524}, "sites": [["Ag", "2d", "1/3", "2/3", 0.246], ["Sc", "1a", 0, 0, 0], ["In", "1b", 0, 0, 0.5], ["O", "2d", "1/3", "2/3", 0.0805], ["O", "2d", "1/3", "2/3", 0.4126]], "relaxed_in": "r²SCAN", "starting_structure": "a calculated one from the Open Quantum Materials Database"}, "values": {"host_band_gap_eV": 2.18, "stable_charges": [2, 1, 0], "further_charges_may_be_stable": true, "transition_levels": [{"charges": "+2/+1", "above_valence_band_eV": 1.97, "below_conduction_band_eV": 0.21, "kind": "shallow donor"}, {"charges": "+1/0", "above_valence_band_eV": 2.13, "below_conduction_band_eV": 0.05, "kind": "shallow donor"}], "formation_energy_with_fermi_level_at_valence_band_top_eV": {"+2": 1.83, "+1": 3.8, "0": 5.93}, "formation_energy_with_fermi_level_in_mid_gap_eV": 4.01, "growth_for_these_energies": {"chemical_potentials_from_elements_at_0_K_eV": {"Ho": -8.85, "Ag": 0.0}, "in_equilibrium_with": ["elemental Ag", "solid AgInO₂ from the Materials Project", "solid AgScO₂ from the Materials Project", "solid In₂O₃ from the Materials Project", "solid Ho₃ScO₆ from the Materials Project"]}}, "ground_state": {"method": "r²SCAN", "program": "our DFT code", "energy_above_hull_meV_per_atom": 3, "magnetic_order": "none"}, "notes_on_the_results": {"notes": ["Aligned by the mean electrostatic potential, HSE06's valence-band top lies 0.64 eV below r²SCAN's, and its conduction-band bottom 0.29 eV above r²SCAN's, whose gap is 1.26 eV with the supercell's settings. Unless it is said below, a deep level stays put while those edges move, so its depth changes by that edge's shift.", "The formation energies and levels are from single points in our DFT code with r²SCAN, at the same k-point, on the structures that VASP relaxed: the perfect cell's and the defect's at charges of +2, +1 and 0. The elements' energies are our DFT code's too, as the chemical potentials are. The structures, the spins, the orbitals that decide which states count and the band masses are VASP's. So are r²SCAN's own gap and band edges above. Our DFT code holds the 4f electrons of Ho in the core too, with an f projector that was set by agreement with VASP.", "The level (+2/+1) is shallow: no deeper state of its electron was found by a search that began in PBEsol, and a hydrogen-like model with a calculated band mass of 0.4 free-electron masses binds it by roughly 0.21 eV. The level (+1/0) is shallow: no deeper state of its electron was found by a search that began in PBEsol, and a hydrogen-like model with a calculated band mass of 0.4 free-electron masses binds it by roughly 0.052 eV.", "At a charge of +2, it has 2 O at 2.06 to 2.16 Å, where Ag had 2 O at 2.08 Å, and lies 1.0 Å off the site.", "By these energies the crystal can't form from O₂ at 1000 K and 1 bar (−1.10 eV for O), so, of the growths that its competing phases allow, the one that needs the least of that gas is taken, whether or not it is the best. These energies put the crystal 3 meV per atom above its competing phases of other formulas, which is within the functional's error, so it is taken as level with them, which narrows the chemical potentials' range or fixes them.", "The 4f electrons of Ho are held in the core, so any band edge, level or trapping that they would bring is left out. No run was made at a negative charge, since the search stops where PBEsol shows no level of the defect's own for more electrons, so such a state isn't ruled out."]}, "run_times": {"this_property": ["Our DFT code, r²SCAN single point (8 atoms, 98 k-points): 7 s on 4 vCPUs (Intel Xeon).", "Our DFT code, HSE06 single point with band energies (8 atoms, 225 k-points, bands at 2 k-points): 63 s on 16 vCPUs (AMD EPYC).", "Our DFT code, r²SCAN single point with band energies (8 atoms, 225 k-points, bands at 4 k-points): 7 s on 4 vCPUs (Intel Xeon).", "Our DFT code, r²SCAN DFPT Γ-point phonons, permittivity and Born charges with their ground state (8 atoms, 225 k-points, further k-points of its own for the field's response): 25 s on 16 vCPUs (AMD EPYC).", "pydefect, finite-size charge corrections, 8 runs: 2 to 3 s each on 4 vCPUs (Intel Xeon), summing to 19 s.", "Our DFT code, r²SCAN single point, 3 runs (72 atoms, 1 k-point): from 15 s to 23 s (spin-polarised, charged cell) on 16 vCPUs (Intel Xeon), summing to 55 s.", "Our DFT code, r²SCAN single point (72 atoms, 1 k-point): 30 s on 4 vCPUs (Intel Xeon).", "Its runs, timed or not, include those on the perfect crystal, and any on an element, but not those behind its hull of competing phases."]}}